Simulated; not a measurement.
{"formula": "NaBaBO3", "space_group": "C2/m", "property": "Seebeck coefficient against doping and temperature", "of": {"carriers": "holes"}, "method": {"name": "Boltzmann equation at a constant relaxation time, on r²SCAN's bands with spin–orbit coupling", "program": "The DFT code and BoltzTraP2 26.3.1", "known_error": "In our only tests with gaps over 1 eV in r²SCAN, on three oxides and TiCoSb, whose gaps reach 2.2 eV, it fell short of all 14 measured coefficients, typically by a third."}, "notes": ["BoltzTraP2 interpolated the bands from 165 k-points that symmetry leaves distinct, and misses further points near the edges by about 1 meV.", "Each mass is that of one parabolic band with as many holes and the same conductivity or Seebeck coefficient.", "The values without an axis are for grains of all orientations side by side. In so low a symmetry the axes are the conductivity's principal ones, which are found anew at each doping and temperature.", "While one sign of carrier conducts, the coefficient depends on how the relaxation time changes with energy, and not on its length. The second set of values has scattering in proportion to the density of states, which in doped crystals missed measurements by more, nearly always falling short, and sometimes had the wrong sign.", "Doping only moves the Fermi level in the static crystal's bands, which is crude at 10²¹ per cm³. Phonon drag and polarons are left out, and whether the crystal can be so doped or so heated isn't calculated.", "The remaining notes are on the crystal's structure and ground state.", "The gap in r²SCAN is typically 20 to 30% too narrow, by our tests."], "caution": "Some of these results are doubtful; see the notes after them.", "values": {"net_doping_per_cm3": [1e+18, 1e+19, 1e+20, 1e+21], "seebeck_coefficient_microvolt_per_K": {"300 K": [719, 520, 324, 145], "600 K": [804, 606, 408, 215], "900 K": [840, 642, 444, 246]}, "seebeck_coefficient_with_scattering_by_density_of_states_microvolt_per_K": {"300 K": [660, 462, 268, 100], "600 K": [752, 553, 356, 167], "900 K": [804, 606, 408, 214]}, "seebeck_coefficient_by_axis_microvolt_per_K": {"best conducting": {"300 K": [718, 520, 324, 146], "600 K": [805, 606, 409, 216], "900 K": [841, 643, 444, 247]}, "second": {"300 K": [726, 527, 331, 149], "600 K": [806, 607, 409, 215], "900 K": [840, 642, 443, 246]}, "third": {"300 K": [690, 492, 295, 117], "600 K": [787, 588, 391, 205], "900 K": [836, 638, 440, 246]}}, "conductivity_over_relaxation_time_1e18_per_ohm_m_s": {"300 K": [0.0052, 0.052, 0.51, 4.7], "600 K": [0.0041, 0.041, 0.41, 3.9], "900 K": [0.0033, 0.033, 0.33, 3.2]}, "conductivity_over_relaxation_time_by_axis_1e18_per_ohm_m_s": {"best conducting": {"300 K": [0.0085, 0.085, 0.84, 7.7], "600 K": [0.0068, 0.068, 0.68, 6.4], "900 K": [0.0055, 0.055, 0.55, 5.2]}, "second": {"300 K": [0.0058, 0.058, 0.58, 5.4], "600 K": [0.0048, 0.048, 0.48, 4.5], "900 K": [0.0039, 0.039, 0.38, 3.7]}, "third": {"300 K": [0.0012, 0.012, 0.11, 0.85], "600 K": [0.00076, 0.0076, 0.075, 0.66], "900 K": [0.00058, 0.0058, 0.058, 0.54]}}, "fermi_level_below_the_valence_band_top_eV": {"300 K": [-0.15, -0.09, -0.03, 0.05], "600 K": [-0.37, -0.25, -0.13, 0.0], "900 K": [-0.6, -0.42, -0.24, -0.06]}, "conductivity_mass_in_electron_masses": {"300 K": [5.4, 5.5, 5.5, 6.0], "600 K": [6.9, 6.9, 6.9, 7.3], "900 K": [8.5, 8.5, 8.5, 8.9]}, "seebeck_mass_in_electron_masses": {"300 K": [5.7, 5.7, 5.7, 5.8], "600 K": [5.5, 5.5, 5.5, 5.5], "900 K": [4.9, 4.9, 4.9, 4.7]}, "highest_power_factor_over_relaxation_time_1e10_W_per_m_K2_s": {"300 K": 9.8, "600 K": 18, "900 K": 19}, "doping_at_that_power_factor_per_cm3": {"300 K": 1e+21, "600 K": 1e+21, "900 K": 1e+21}, "seebeck_coefficient_at_that_power_factor_microvolt_per_K": {"300 K": 148, "600 K": 215, "900 K": 246}, "gap_of_these_bands_eV": 4.48}, "structure": {"cell": {"a": 9.569, "b": 5.561, "c": 6.155, "beta": 99.03}, "sites": [["Na", "2a", 0, 0, 0], ["Na", "2c", 0, 0, 0.5], ["Ba", "4i", 0.3336, 0, 0.2571], ["B", "4i", 0.332, 0, 0.7485], ["O", "4i", 0.2016, 0, 0.8198], ["O", "8j", 0.1024, 0.2857, 0.2896]], "relaxed_in": "r²SCAN", "starting_structure": "a measured one from the Crystallography Open Database"}, "ground_state": {"method": "r²SCAN", "program": "dft", "energy_above_hull_meV_per_atom": 0, "magnetic_order": "none"}, "notes_on_the_results": {"notes": ["The holes are so heavy that they may hop rather than move in bands, which the calculation assumes.", "The bands have a gap of 4.48 eV, against a gap of 4.47 eV without spin–orbit coupling.", "Within 0.3 eV of their top, the valence bands have maxima at Γ (one valley) and at Γ (one valley, 0.12 eV lower).", "The highest power factor is sought among the dopings of 10¹⁷ to 10²¹ per cm³ that give the coefficient the carriers' own sign, and leave the Fermi level within 0.5 eV of the gap. At 600 and 900 K it is still rising at one of those limits."]}, "run_times": {"this_property": ["r²SCAN+SOC single point with band energies, 3 runs (12 atoms, 48 k-points): from 9 s (bands at 52 k-points) to 17 s (bands at 69 k-points) on 16 vCPUs (Intel Xeon), summing to 41 s.", "BoltzTraP2, band interpolation and Boltzmann transport (12 atoms, 10 bands, 165 irreducible k-points): 6 s on 4 vCPUs (AMD EPYC).", "BoltzTraP2, band interpolation and search for valleys (12 atoms, 10 bands, 165 irreducible k-points): 3 s on 4 vCPUs (AMD EPYC).", "Together these used 12 vCPU-minutes."]}}